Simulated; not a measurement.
{"formula": "K3Hg2Cl2F5", "space_group": "I4/mmm", "property": "Bader charges", "method": {"name": "r²SCAN, with Bader's analysis of the density", "program": "our DFT code", "known_error": "In our tests on over 100 crystals, our DFT code's and VASP's mean charges of an element differed by 0.01 e in the median, and by about 0.3 e at most, in perchlorates, where our DFT code's match a calculation with all the electrons."}, "notes": ["A Bader charge is not an oxidation state: in a salt it's usually smaller, and in an alloy it also counts how the atoms share the space.", "Our own script averages the atoms' charges, and gives any maximum of the density on a bond between two like atoms of a non-metal or metalloid to those atoms.", "The values leave out spin–orbit coupling.", "The remaining notes are on the crystal's structure and ground state.", "The gap of a halide in r²SCAN is typically 25 to 35% too narrow, by our tests."], "values": {"mean_charges_e": {"K": 0.9, "Hg": 1.21, "Cl": -0.66, "F": -0.76}, "mean_basin_volumes_Å3": {"K": 21.2, "Hg": 17.6, "Cl": 35.8, "F": 16.0}}, "structure": {"cell": {"a": 4.602, "c": 23.669}, "sites": [["K", "2a", 0, 0, 0], ["K", "4e", 0, 0, 0.1637], ["Hg", "4e", 0, 0, 0.4058], ["Cl", "4e", 0, 0, 0.3], ["F", "2b", 0, 0, 0.5], ["F", "8g", 0, 0.5, 0.0864]], "relaxed_in": "r²SCAN", "starting_structure": "a calculated one from the Alexandria database"}, "ground_state": {"method": "r²SCAN", "program": "our DFT code", "energy_above_hull_meV_per_atom": 20, "magnetic_order": "none"}, "run_times": {"this_property": ["Our DFT code, r²SCAN single point with Bader charges (12 atoms, 144 k-points): 14 s on 4 vCPUs (Intel Xeon)."]}}